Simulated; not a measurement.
{"formula": "Ca4GaSnN2", "space_group": "Amm2", "property": "optical response and colour of a metal", "method": {"name": "r²SCAN", "program": "dft", "known_error": "In our tests on 21 metals, its reflectance near 633 nm missed the measured one by 4 percentage points in the median, but by 19 to 28 in copper, TiN and AuAl₂, and in an earlier test by 38 in VN."}, "notes": ["The spectrum is that of independent particles, without local fields or spin–orbit coupling. The free electrons' damping isn't calculated, but taken as 0.1 eV. The transitions between bands are smeared by 0.1 eV, and their lifetimes, which would smooth peaks and dips, are left out.", "A reflectance is a flat surface's at normal incidence, and the colour is that of its mirror reflection in daylight. They and ε are means over polarisations. The film is free-standing and has that mean ε, and the sunlight is AM1.5G. The sphere is far smaller than the wavelength, and a value for a range is a mean over photon energy.", "The lowest plasmon is taken as the first energy at which ε₁ rises through zero with an ε₂ under 2, or under 5 if that zero is sharp. The strongest peak of energy loss can lie far higher. Over 8 eV ε₁ often grazes zero, so the plasmon can be many eV wide, and another zero could have counted. Its energy hasn't been tested against measurement."], "values": {"unscreened_plasma_energy_of_free_electrons_eV": 3.32, "least_unscreened_plasma_energy_over_polarisations_eV": 0.34, "polarisation_of_plasmon_and_onset": "along b", "lowest_plasmon_eV": 11.67, "interband_onset_eV": null, "reflectance_percent": {"450 nm": 38, "550 nm": 47, "633 nm": 48, "650 nm": 49}, "permittivity_at_633_nm": {"ε1": 5.3, "ε2": 7.2}, "interband_ε2": {"0.5 eV": 25, "0.75 eV": 9.5, "1 eV": 8.7, "1.25 eV": 7.7, "1.5 eV": 6.1, "2 eV": 6.8, "3 eV": 11, "5 eV": 5.0}, "colour_CIELAB": {"L*": 73, "a*": 1, "b*": 9, "C*": 9}, "sunlight_absorbed_by_an_opaque_piece_percent": 52, "daylight_through_a_10_nm_film_percent": 44, "width_of_hyperbolic_range_eV": 1.79, "absorption_of_a_small_sphere_in_water_um2_per_um3": {"400 to 700 nm": 22, "700 to 1350 nm": 4.7}, "mean_interband_ε2_from_800_to_2500_nm": 10}, "structure": {"cell": {"a": 4.837, "b": 3.497, "c": 19.779}, "sites": [["Ca", "2a", 0, 0, 0], ["Ca", "2a", 0, 0, 0.1649], ["Ca", "2b", 0.5, 0, 0.3995], ["Ca", "2b", 0.5, 0, 0.564], ["Ga", "2a", 0, 0, 0.8257], ["Sn", "2b", 0.5, 0, 0.7472], ["N", "2a", 0, 0, 0.5848], ["N", "2b", 0.5, 0, 0.9798]], "relaxed_in": "r²SCAN", "starting_structure": "a calculated one from the Open Quantum Materials Database"}, "ground_state": {"method": "r²SCAN", "program": "dft", "energy_above_hull_meV_per_atom": 88, "magnetic_order": "none"}, "notes_on_the_results": {"notes": ["The free electrons' plasma energy is 3.32 eV (2.4 along a, 5.2 along b and 0.3 along c). The plasmon is given for light polarised along b, where the crystal conducts best. That polarisation's ε₁ first rises through zero at 2.61 eV, but with an ε₂ of 2.5 that is too damped to count as a plasmon. With such a loss a zero counts only if its width is under a fifth of its energy, and this one's width is 0.85 eV. The lowest zero that is sharp, or has little loss, is the plasmon at 11.67 eV. By axis, the lowest plasmons are: 7.25 eV (a zero at 0.54 eV is too damped) along a, none under 8 eV (a zero at 2.61 eV is too damped) along b and none under 8 eV (a zero at 4.25 eV is too damped) along c.", "Up to 8 eV, the mean ε₂ of the transitions between bands has local peaks of 26 at 0.5 eV, 11 at 2.8 eV and 8.9 at 4.6 eV. For light polarised along b, the ε₂ of the transitions between bands is already over 1 at 0.3 eV, the lowest energy that is looked at, so no onset is given. A clear window, in which it stays under 1 just above the plasmon, is looked for only where the plasmon lies under 5 eV.", "At 633 nm, by axis, ε is 12 + 15i along a, −5.9 + 3.1i along b and 9.9 + 3.6i along c. Depending on the polarisation, it reflects 44% along a, 72% along b and 29% along c, a contrast of 43 points.", "Between 0.5 and 5 eV, a small sphere of it in water absorbs with its most prominent peak at 2.22 eV, where its cross-section for each volume is 38 μm² per μm³ and ε is −3.1 + 2.2i for the polarisation that absorbs most. By 5 eV that cross-section has risen further, to 101. The sphere's plasmon needs ε₁ near −3.5 and a small ε₂.", "From 0.53 eV to 2.32 eV the crystal is hyperbolic: ε₁ is negative for one polarisation and positive for another, and in both larger in size than ε₂. The loss matters least at 0.88 eV, where ε is 11 + 10i along a, −45 + 17i along b and 17 + 6.2i along c. Its lower end is set by the negative ε₁, and just beyond it ε is −90 + 93i along b. Its upper end is set by the negative ε₁, and just beyond it ε is −2.0 + 2.1i along b."]}, "run_times": {"this_property": ["r²SCAN single point with independent-particle optics (8 atoms, 400 k-points, 109 bands, k·p interpolation between the k-points): 2.5 min on 4 vCPUs (AMD EPYC)."]}}